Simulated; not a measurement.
{"formula": "Sc2Se2S", "space_group": "C2/m", "property": "shifts of the vibrations at Γ with pressure", "method": {"name": "harmonic modes at Γ, from force constants by perturbation theory in r²SCAN, in cells with 2% less and more volume, with the shape and atoms relaxed", "program": "The DFT code, with our own scripts for the modes and their slopes", "known_error": "In our tests on 14 insulators without moments, half of 62 measured slopes, all under 10 cm⁻¹ per GPa, were met within 0.4, and nine in ten within 1.1."}, "notes": ["A Grüneisen parameter is −d ln ν/d ln V, and a slope is that times the frequency over the bulk modulus, both at zero pressure and 0 K.", "In our tests, two codes' Grüneisen parameters differed by up to 0.15 for lines above 170 cm⁻¹, and mostly by up to 0.4 for those from 90 to 150, and none under 90 was compared. For a line near 90 cm⁻¹ that pressure softens fast, they were −5.9 and −4.4.", "Polar modes are taken at their transverse frequencies.", "The cell's angles change too, so the axes' changes needn't add up to the volume's."], "structure": {"cell": {"a": 6.524, "b": 11.458, "c": 6.487, "beta": 107.19}, "sites": [["Sc", "2a", 0, 0, 0], ["Sc", "2d", 0, 0.5, 0.5], ["Sc", "4g", 0, 0.3376, 0], ["Se", "8j", 0.2422, 0.164, 0.252], ["S", "4i", 0.2746, 0, 0.7685]], "relaxed_in": "r²SCAN", "starting_structure": "a calculated one, made by putting other elements into a structure from the Materials Project or the Crystallography Open Database and relaxing it with the learned potential PET-OMat"}, "values": {"highest_mode_slope_cm-1_per_GPa": 4.0, "highest_mode_gruneisen_parameter": 0.69, "least_gruneisen_parameter_of_modes_from_50_cm-1": 0.35, "modes": [{"frequency_cm-1": 102, "symmetry": "Bu", "allowed_in": "infrared", "gruneisen_parameter": 1.1, "slope_cm-1_per_GPa": 2.0, "kinetic_energy_and_motion": "Sc 49%, Se 45%"}, {"frequency_cm-1": 114, "symmetry": "Bg", "allowed_in": "Raman", "gruneisen_parameter": 0.6, "slope_cm-1_per_GPa": 1.1, "kinetic_energy_and_motion": "Se 74%, Sc 24%"}, {"frequency_cm-1": 119, "symmetry": "Au", "allowed_in": "infrared", "gruneisen_parameter": 0.5, "slope_cm-1_per_GPa": 1.1, "kinetic_energy_and_motion": "Se 62%, Sc 36%"}, {"frequency_cm-1": 137, "symmetry": "Bu", "allowed_in": "infrared", "gruneisen_parameter": 1.5, "slope_cm-1_per_GPa": 3.8, "kinetic_energy_and_motion": "Sc 70%, Se 22%"}, {"frequency_cm-1": 138, "symmetry": "Bg", "allowed_in": "Raman", "gruneisen_parameter": 0.8, "slope_cm-1_per_GPa": 2.0, "kinetic_energy_and_motion": "Se 98%"}, {"frequency_cm-1": 141, "symmetry": "Ag", "allowed_in": "Raman", "gruneisen_parameter": 0.4, "slope_cm-1_per_GPa": 1.1, "kinetic_energy_and_motion": "Se 92%"}, {"frequency_cm-1": 143, "symmetry": "Au", "allowed_in": "infrared", "gruneisen_parameter": 1.2, "slope_cm-1_per_GPa": 3.1, "kinetic_energy_and_motion": "Se 92%"}, {"frequency_cm-1": 146, "symmetry": "Bg", "allowed_in": "Raman", "gruneisen_parameter": 0.7, "slope_cm-1_per_GPa": 1.9, "kinetic_energy_and_motion": "Se 51%, Sc 38%"}, {"frequency_cm-1": 152, "symmetry": "Bu", "allowed_in": "infrared", "gruneisen_parameter": 2.3, "slope_cm-1_per_GPa": 6.3, "kinetic_energy_and_motion": "Sc 63%, Se 35%"}, {"frequency_cm-1": 158, "symmetry": "Bg", "allowed_in": "Raman", "gruneisen_parameter": 2.5, "slope_cm-1_per_GPa": 7.1, "kinetic_energy_and_motion": "Se 60%, Sc 25%; stretches Sc–Se"}, {"frequency_cm-1": 159, "symmetry": "Ag", "allowed_in": "Raman", "gruneisen_parameter": 0.9, "slope_cm-1_per_GPa": 2.7, "kinetic_energy_and_motion": "Se 89%"}, {"frequency_cm-1": 168, "symmetry": "Bu", "allowed_in": "infrared", "gruneisen_parameter": 3.0, "slope_cm-1_per_GPa": 9.2, "kinetic_energy_and_motion": "Sc 61%, Se 39%; stretches Sc–Se"}, {"frequency_cm-1": 172, "symmetry": "Au", "allowed_in": "infrared", "gruneisen_parameter": 1.57, "slope_cm-1_per_GPa": 4.9, "kinetic_energy_and_motion": "Sc 67%, Se 27%; stretches Sc–Se"}, {"frequency_cm-1": 184, "symmetry": "Ag", "allowed_in": "Raman", "gruneisen_parameter": 0.94, "slope_cm-1_per_GPa": 3.1, "kinetic_energy_and_motion": "Se 89%"}, {"frequency_cm-1": 195, "symmetry": "Au", "allowed_in": "infrared", "gruneisen_parameter": 2.4, "slope_cm-1_per_GPa": 8.5, "kinetic_energy_and_motion": "Sc 52%, Se 47%; stretches Sc–Se"}, {"frequency_cm-1": 196, "symmetry": "Bu", "allowed_in": "infrared", "gruneisen_parameter": 1.58, "slope_cm-1_per_GPa": 5.6, "kinetic_energy_and_motion": "Sc 46%, S 42%; stretches Sc–S"}, {"frequency_cm-1": 208, "symmetry": "Ag", "allowed_in": "Raman", "gruneisen_parameter": 1.32, "slope_cm-1_per_GPa": 5.0, "kinetic_energy_and_motion": "Sc 55%, S 23%, Se 22%; stretches Sc–Se"}, {"frequency_cm-1": 215, "symmetry": "Bu", "allowed_in": "infrared", "gruneisen_parameter": 0.9, "slope_cm-1_per_GPa": 3.5, "kinetic_energy_and_motion": "Sc 78%, Se 18%; stretches Sc–Se"}, {"frequency_cm-1": 238, "symmetry": "Bg", "allowed_in": "Raman", "gruneisen_parameter": 0.97, "slope_cm-1_per_GPa": 4.2, "kinetic_energy_and_motion": "S 69%, Sc 28%; stretches Sc–S"}, {"frequency_cm-1": 249, "symmetry": "Au", "allowed_in": "infrared", "gruneisen_parameter": 0.35, "slope_cm-1_per_GPa": 1.6, "kinetic_energy_and_motion": "S 67%, Sc 29%; stretches Sc–S"}, {"frequency_cm-1": 252, "symmetry": "Bu", "allowed_in": "infrared", "gruneisen_parameter": 2.31, "slope_cm-1_per_GPa": 10.6, "kinetic_energy_and_motion": "S 68%, Sc 23%; stretches Sc–S"}, {"frequency_cm-1": 268, "symmetry": "Bg", "allowed_in": "Raman", "gruneisen_parameter": 0.83, "slope_cm-1_per_GPa": 4.0, "kinetic_energy_and_motion": "Sc 83%; stretches Sc–Se"}, {"frequency_cm-1": 272, "symmetry": "Au", "allowed_in": "infrared", "gruneisen_parameter": 0.95, "slope_cm-1_per_GPa": 4.7, "kinetic_energy_and_motion": "Sc 77%; stretches Sc–Se"}, {"frequency_cm-1": 283, "symmetry": "Ag", "allowed_in": "Raman", "gruneisen_parameter": 1.28, "slope_cm-1_per_GPa": 6.6, "kinetic_energy_and_motion": "S 88%; stretches Sc–S"}, {"frequency_cm-1": 286, "symmetry": "Bu", "allowed_in": "infrared", "gruneisen_parameter": 0.96, "slope_cm-1_per_GPa": 5.0, "kinetic_energy_and_motion": "Sc 64%, S 34%; stretches Sc–S and Sc–Se"}, {"frequency_cm-1": 286, "symmetry": "Ag", "allowed_in": "Raman", "gruneisen_parameter": 1.06, "slope_cm-1_per_GPa": 5.5, "kinetic_energy_and_motion": "S 73%, Sc 25%; stretches Sc–S"}, {"frequency_cm-1": 322, "symmetry": "Bu", "allowed_in": "infrared", "gruneisen_parameter": 0.69, "slope_cm-1_per_GPa": 4.0, "kinetic_energy_and_motion": "Sc 81%; stretches Sc–Se"}], "bulk_modulus_GPa": 55, "percent_change_of_axes_for_1_percent_of_volume": {"a": 0.33, "b": 0.31, "c": 0.37}}, "ground_state": {"method": "r²SCAN", "program": "dft", "energy_above_hull_meV_per_atom": 8, "magnetic_order": "none"}, "notes_on_the_results": {"notes": ["A separate calculation of its harmonic spectrum, by frozen waves, found no imaginary mode at its own wavevectors.", "The remaining notes are on the crystal's structure and ground state.", "At its size, the gap in r²SCAN is typically 20 to 40% too narrow, by our tests, and can be under half the real one."]}, "run_times": {"this_property": ["r²SCAN relaxation in a fixed cell, 7 runs (10 atoms, 192 k-points): from 13 s (3 steps) to 19 s (4 steps) on 16 vCPUs (AMD EPYC), summing to 1.9 min.", "r²SCAN DFPT Γ-point phonons with their ground state, 3 runs (10 atoms, 80 k-points): 23 to 26 s each on 16 vCPUs, summing to 73 s.", "Together these used 50 vCPU-minutes."]}}